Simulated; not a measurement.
{"formula": "Pd3P2S8", "space_group": "P-3m1", "property": "the gap and the moments in a hybrid functional", "method": {"name": "a hybrid functional, starting from the crystal as relaxed in r²SCAN+rVV10", "program": "dft", "settings": {"hybrid": "B3LYP"}, "run_in": "B3LYP", "as_run": ["The DFT code calculated the crystal as relaxed in r²SCAN+rVV10, with no atom moved, in B3LYP, which has 20% exact exchange at every range, with parameters fitted to molecules."], "in_general": "Bands and any moments are made self-consistent in the hybrid from the ground state's magnetic order, with atoms held and without spin–orbit coupling. The less a crystal screens, the more exact exchange it needs. In our tests against 125 nonmagnetic solids' measured gaps, HSE06 was mostly nearer where PBE0 gave under 5 eV, which averaged 0.5 too wide. PBE0 was nearer above. Beyond 6.5 eV both fell short. The DFT code gives the levels and the moments, and our own scripts find the band edges among them."}, "notes": ["The DFT code calculated the crystal as relaxed in r²SCAN+rVV10, with no atom moved, in B3LYP, which has 20% exact exchange at every range, with parameters fitted to molecules."], "structure": {"cell": {"a": 6.882, "c": 7.242}, "sites": [["Pd", "3e", 0.5, 0, 0], ["P", "2d", "1/3", "2/3", 0.3333], ["S", "2d", "1/3", "2/3", 0.5972], ["S", "6i", 0.1794, 0.8206, 0.1872]], "relaxed_in": "r²SCAN+rVV10", "starting_structure": "a measured one from the Crystallography Open Database"}, "values": {"band_gap_by_B3LYP_in_eV": 2.95}, "notes_on_the_results": {"notes": ["Band gap (B3LYP): 2.95 eV, indirect, from A to K. The least direct gap is 3.13 eV, at K. r²SCAN+rVV10's own gap is 1.69 eV, and its least direct gap is 1.83 eV."]}, "run_times": {"this_calculation": ["B3LYP single point with band energies (13 atoms, 48 k-points, bands at 1 k-point): 67 s on 16 vCPUs (Intel Xeon)."]}}